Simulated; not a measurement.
{"material": "amorphous SiO₂/largely crystalline HfO₂ with an oxide layer of 50% Ba and 50% Tl, at 10.9×10¹⁴ cations/cm²", "family": "thinner and thicker dipole layers between amorphous silica and largely crystalline hafnia", "design": {"dopant": "Tl", "codopant": "Ba", "share": 50, "cations": 12}, "added_cations_1e14_per_cm2": {"Ba": 5.44, "Tl": 5.44}, "method": "Learned potentials made this structure. NEP89 quenched the two films, and PET-MAD relaxed them, and then, with every mass set to 25 u, melted the middle of the stack at 5000 K, held it at 3200 K for 4.5 ps, cooled it to 1400 K in 9 ps and then to 100 K, and relaxed it. r²SCAN at 500 eV (PAW, Γ point, dipole correction) then relaxed it for up to 12 steps, towards 0.12 eV/Å. Atoms tagged 0 stayed where the potentials put them, and those tagged 2 moved as one body. The undoped stacks' and crystalline oxides' values were calculated beforehand in the DFT code, with the same PAW files. A threshold shift is the vacuum step of a blank, which is the same stack with a layer of HfO₂, less this stack's. The blank's layer has as many cations as this one. What HSE06 adds to the blank is taken from a blank with eight. No cell was tested for whether bonds still join the silica to the hafnia.", "check_against_measurements": "At this dose the method failed its check. With La, Al and Y, mean shifts from the blank were 0.37 V off, where predicting no shift gives 0.29, though the three came out in the measured order. From the stack with no layer, which wasn't the check's zero, they were 0.20 V off. The measured values were interpolated or scaled from other doses, and the other elements and quantities are unchecked at this one. No measured shift was compared for Ba. No measured shift was compared for Tl.", "limits": "There is no silicon channel, gate metal or fixed charge, and the layer was put at the interface by hand. The potentials have no explicit long-range electrostatics. PET-MAD's energies favour large dipoles more than r²SCAN's do, so it probably exaggerates differences between layers. The slab's free faces can set its gap. The melt's height is fixed by an assumed volume for each oxide, which the added thickness mostly repeats.", "note": "This is one small glass. Its step scatters from glass to glass by 0.6 to 1.2 V, depending on the layer, so only the mean of many is a prediction. A state's shares are as the DFT code divides it among the atoms, and another division would give other shares.", "zero_of_the_shifts": "The blank only adds HfO₂ to HfO₂, which should shift nothing, yet its vacuum step lies 0.41 ± 0.05 V from that of the stack with no layer, for an unknown cause. So the zero of these shifts is unsure by about that much, and those from the blank were mostly more negative than the measured ones.", "threshold_shift_of_all_cells_V": {"mean": -1.543, "standard_error": 0.081, "cells": 124, "mean_from_the_stack_with_no_layer": -1.138}, "r2SCAN": {"vacuum_step_hafnia_less_silica_eV": -0.934, "slab_gap_eV": 2.703, "highest_filled_state_shares": {"O": 0.63, "Si": 0.01, "Hf": 0.01, "Ba": 0.03, "Tl": 0.32}, "lowest_empty_state_shares": {"O": 0.28, "Si": 0.01, "Hf": 0.02, "Ba": 0.11, "Tl": 0.59}, "threshold_shift_V": -0.722, "largest_force_left_eV_per_angstrom": 0.508, "dopants": {"Ba": {"effective_coordination_number": 5.23, "oxygen_bond_angstrom": 2.67, "share_of_its_oxygens_on_Si": 0.52, "share_of_its_oxygens_on_Hf": 0.48}, "Tl": {"effective_coordination_number": 2.79, "oxygen_bond_angstrom": 2.501, "share_of_its_oxygens_on_Si": 0.62, "share_of_its_oxygens_on_Hf": 0.38}}, "Si_O_Si_bridges": 44, "oxygens_on_one_Si": 9, "O_O_bonds": 0}, "structure_from_the_learned_potentials": {"cell_angstrom": [10.5, 10.5, 31.0], "elements": "O Si O O Si O O O O O O O Si Si O O Si Si O O Si O O O O O O Si Si O Si Si O Si Si Si O Si O O O Si Si O O O O O Si Si O O Si Si O O O O O O Si O O O O Si O O O O Si O O O O Hf O O Hf O O O O O O O Hf O O O O O O Hf O O O O Hf O O O Hf Hf O O Hf Hf O O O O O O O O Hf O Hf O Hf Hf O Hf O Hf O Hf O Hf Hf O Hf O O Hf O Hf Hf O O Hf O Hf O O Ba Ba Ba Tl Tl Ba O O Tl Ba O Tl O O O Tl O Tl Ba", "tags": "111010100010011100000100100111111011000101011111000100100001010010110010122222112211112221212122112212111122211111121222122221212111212122211211111111111111111111111", "positions_angstrom": [[2.333, 5.304, 10.365], [1.571, 6.572, 11.064], [9.004, 9.997, 11.842], [10.174, 3.996, 5.356], [4.466, 9.645, 11.994], [6.128, 1.006, 5.833], [5.496, 1.527, 10.137], [4.032, 7.667, 8.457], [0.287, 7.834, 7.671], [8.171, 8.088, 8.021], [1.751, 8.207, 14.918], [9.475, 1.37, 5.747], [5.433, 10.312, 6.728], [2.915, 3.961, 9.597], [9.838, 8.669, 9.982], [8.498, 1.991, 12.424], [9.619, 8.668, 8.421], [2.504, 10.096, 6.989], [2.319, 4.42, 5.734], [2.261, 8.677, 6.187], [0.765, 8.012, 6.127], [6.909, 7.131, 10.098], [1.303, 0.606, 6.616], [10.314, 9.224, 5.516], [8.376, 7.677, 12.216], [5.412, 8.695, 6.41], [7.575, 3.194, 5.657], [8.808, 3.935, 16.718], [1.918, 8.248, 13.354], [3.893, 3.321, 10.764], [6.79, 7.468, 11.706], [8.898, 0.998, 11.208], [9.998, 4.049, 9.992], [4.936, 7.294, 7.153], [4.908, 2.166, 11.456], [0.516, 2.906, 10.657], [6.409, 2.52, 7.96], [6.594, 1.3, 9.021], [6.242, 6.45, 7.6], [1.716, 2.884, 9.543], [8.523, 5.543, 8.579], [9.774, 8.425, 11.582], [10.264, 0.127, 6.4], [7.959, 1.084, 9.852], [0.777, 3.418, 12.156], [2.203, 6.771, 12.588], [6.25, 6.194, 12.482], [5.933, 8.853, 12.18], [9.132, 2.937, 6.064], [0.816, 5.0, 5.988], [6.099, 10.469, 8.211], [2.052, 7.84, 10.194], [6.217, 2.586, 6.335], [9.75, 4.507, 8.453], [10.477, 6.675, 11.295], [9.269, 3.171, 7.668], [0.504, 5.069, 7.586], [4.152, 6.164, 6.276], [0.719, 6.55, 5.423], [4.181, 9.342, 10.456], [3.755, 4.588, 6.507], [7.6, 4.938, 17.137], [2.544, 9.824, 8.581], [3.454, 4.271, 8.071], [0.543, 8.797, 12.605], [7.463, 6.754, 8.593], [4.459, 0.765, 12.273], [10.374, 1.426, 10.638], [3.888, 0.28, 6.587], [4.923, 3.544, 6.008], [3.196, 8.637, 9.421], [9.679, 10.195, 7.863], [1.47, 0.698, 21.75], [2.758, 2.443, 23.624], [0.032, 2.434, 23.819], [4.162, 7.684, 24.114], [2.79, 0.686, 25.575], [8.042, 0.686, 25.576], [10.056, 4.141, 19.976], [3.965, 0.651, 21.973], [0.026, 5.931, 23.824], [8.036, 4.185, 25.59], [1.02, 2.715, 20.285], [6.439, 6.173, 19.77], [6.336, 9.328, 19.9], [3.66, 6.173, 19.747], [9.409, 4.181, 24.115], [2.786, 4.183, 25.585], [0.351, 0.68, 25.634], [9.018, 5.956, 20.025], [2.75, 5.929, 23.627], [5.186, 7.731, 17.963], [7.999, 5.929, 23.629], [7.558, 5.908, 21.452], [8.009, 2.445, 23.629], [0.033, 9.429, 23.816], [6.601, 0.8, 21.529], [3.953, 7.681, 21.923], [1.5, 2.434, 25.207], [8.039, 7.682, 25.58], [1.034, 5.513, 20.414], [5.598, 7.689, 25.644], [5.11, 7.67, 20.039], [10.441, 0.709, 20.375], [0.882, 9.395, 20.145], [9.208, 4.111, 21.917], [4.162, 4.185, 24.114], [6.751, 2.437, 25.212], [5.279, 9.434, 23.823], [10.4, 0.94, 18.304], [9.165, 0.703, 22.016], [0.19, 7.452, 18.357], [8.821, 2.369, 19.896], [3.521, 4.155, 21.937], [6.607, 7.682, 21.752], [0.348, 7.682, 25.639], [8.244, 0.821, 18.164], [5.602, 0.685, 25.637], [9.414, 7.68, 24.112], [5.595, 4.185, 25.643], [7.708, 9.433, 21.473], [4.168, 0.687, 24.111], [2.787, 7.682, 25.582], [6.746, 5.934, 25.215], [5.283, 2.438, 23.822], [7.745, 2.474, 21.609], [5.275, 5.937, 23.828], [2.483, 9.412, 21.506], [2.756, 9.432, 23.626], [2.738, 5.987, 21.483], [0.06, 7.442, 20.361], [6.618, 4.061, 21.334], [1.499, 9.43, 25.207], [1.479, 7.614, 21.78], [8.008, 9.432, 23.627], [2.736, 2.317, 21.441], [0.345, 4.181, 25.641], [9.419, 0.681, 24.109], [6.749, 9.434, 25.209], [3.868, 2.128, 19.81], [8.801, 9.956, 19.8], [1.495, 5.929, 25.211], [9.162, 7.85, 21.839], [5.123, 0.517, 20.136], [3.746, 9.48, 19.909], [9.184, 4.073, 15.132], [8.818, 4.789, 12.507], [5.417, 4.112, 18.721], [7.945, 7.412, 18.005], [7.859, 9.617, 14.098], [1.497, 2.547, 17.542], [6.426, 2.392, 14.876], [10.022, 4.108, 17.88], [3.296, 9.077, 12.954], [5.027, 9.548, 16.757], [0.55, 9.385, 16.871], [5.688, 3.014, 12.535], [0.026, 1.957, 13.954], [6.289, 1.272, 18.634], [8.3, 9.856, 16.887], [5.056, 4.333, 15.352], [6.183, 6.25, 15.485], [8.264, 2.379, 16.868], [2.19, 6.139, 17.626], [4.071, 4.953, 13.07]]}, "structure_after_r2SCAN": {"cell_angstrom": [10.5, 10.5, 31.0], "elements": "O Si O O Si O O O O O O O Si Si O O Si Si O O Si O O O O O O Si Si O Si Si O Si Si Si O Si O O O Si Si O O O O O Si Si O O Si Si O O O O O O Si O O O O Si O O O O Si O O O O Hf O O Hf O O O O O O O Hf O O O O O O Hf O O O O Hf O O O Hf Hf O O Hf Hf O O O O O O O O Hf O Hf O Hf Hf O Hf O Hf O Hf O Hf Hf O Hf O O Hf O Hf Hf O O Hf O Hf O O Ba Ba Ba Tl Tl Ba O O Tl Ba O Tl O O O Tl O Tl Ba", "tags": "111010100010011100000100100111111011000101011111000100100001010010110010122222112211112221212122112212111122211111121222122221212111212122211211111111111111111111111", "positions_angstrom": [[2.317, 5.274, 10.298], [1.532, 6.534, 10.97], [9.04, 10.03, 11.818], [10.174, 3.996, 5.356], [4.442, 9.605, 11.966], [6.128, 1.006, 5.833], [5.61, 1.556, 10.229], [4.032, 7.667, 8.457], [0.287, 7.834, 7.671], [8.171, 8.088, 8.021], [1.814, 8.027, 14.835], [9.475, 1.37, 5.747], [5.433, 10.312, 6.728], [2.933, 3.93, 9.579], [9.833, 8.675, 9.979], [8.558, 2.044, 12.301], [9.619, 8.668, 8.421], [2.504, 10.096, 6.989], [2.319, 4.42, 5.734], [2.261, 8.677, 6.187], [0.765, 8.012, 6.127], [6.905, 7.12, 10.089], [1.303, 0.606, 6.616], [10.314, 9.224, 5.516], [8.354, 7.698, 12.195], [5.412, 8.695, 6.41], [7.575, 3.194, 5.657], [9.221, 4.258, 16.122], [1.916, 8.158, 13.267], [3.916, 3.3, 10.745], [6.779, 7.464, 11.699], [8.95, 1.013, 11.119], [10.04, 4.023, 9.968], [4.936, 7.294, 7.153], [4.876, 2.132, 11.51], [0.583, 2.865, 10.582], [6.409, 2.52, 7.96], [6.594, 1.3, 9.021], [6.242, 6.45, 7.6], [1.76, 2.836, 9.454], [8.523, 5.543, 8.579], [9.741, 8.434, 11.578], [10.264, 0.127, 6.4], [8.004, 1.061, 9.769], [0.94, 3.393, 12.044], [2.182, 6.717, 12.481], [6.214, 6.175, 12.442], [5.912, 8.84, 12.149], [9.132, 2.937, 6.064], [0.816, 5.0, 5.988], [6.099, 10.469, 8.211], [2.013, 7.818, 10.135], [6.217, 2.586, 6.335], [9.75, 4.507, 8.453], [10.445, 6.65, 11.217], [9.269, 3.171, 7.668], [0.504, 5.069, 7.586], [4.152, 6.164, 6.276], [0.719, 6.55, 5.423], [4.171, 9.296, 10.433], [3.755, 4.588, 6.507], [7.874, 5.17, 16.269], [2.544, 9.824, 8.581], [3.454, 4.271, 8.071], [0.53, 8.74, 12.599], [7.463, 6.754, 8.593], [4.351, 0.716, 12.214], [10.431, 1.393, 10.547], [3.888, 0.28, 6.587], [4.923, 3.544, 6.008], [3.172, 8.621, 9.404], [9.679, 10.195, 7.863], [1.849, 1.155, 21.147], [3.123, 2.924, 23.005], [0.397, 2.916, 23.2], [4.527, 8.165, 23.495], [3.155, 1.167, 24.956], [8.407, 1.168, 24.957], [10.423, 4.603, 19.407], [4.345, 1.118, 21.33], [0.391, 6.412, 23.204], [8.401, 4.666, 24.971], [1.397, 3.183, 19.701], [6.846, 6.664, 19.148], [6.716, 9.83, 19.308], [4.06, 6.684, 19.174], [9.774, 4.662, 23.496], [3.151, 4.664, 24.966], [0.716, 1.161, 25.015], [9.388, 6.418, 19.421], [3.114, 6.41, 23.008], [5.627, 8.181, 17.381], [8.364, 6.41, 23.01], [7.939, 6.394, 20.845], [8.374, 2.926, 23.01], [0.397, 9.91, 23.196], [6.966, 1.323, 20.852], [4.323, 8.198, 21.312], [1.864, 2.915, 24.588], [8.404, 8.163, 24.961], [1.392, 5.987, 19.828], [5.962, 8.17, 25.025], [5.518, 8.15, 19.464], [10.817, 1.183, 19.796], [1.285, 9.868, 19.485], [9.569, 4.589, 21.318], [4.527, 4.666, 23.495], [7.116, 2.918, 24.592], [5.643, 9.915, 23.204], [10.753, 1.425, 17.751], [9.521, 1.177, 21.41], [0.469, 7.872, 17.753], [9.178, 2.827, 19.306], [3.88, 4.631, 21.296], [6.97, 8.16, 21.15], [0.712, 8.164, 25.02], [8.621, 1.165, 17.587], [5.967, 1.166, 25.018], [9.779, 8.161, 23.492], [5.96, 4.666, 25.024], [8.075, 9.916, 20.867], [4.533, 1.168, 23.492], [3.152, 8.163, 24.963], [7.111, 6.416, 24.596], [5.648, 2.919, 23.202], [8.1, 2.978, 21.001], [5.64, 6.418, 23.209], [2.874, 9.883, 20.868], [3.121, 9.914, 23.007], [3.097, 6.477, 20.86], [0.417, 7.916, 19.754], [6.981, 4.564, 20.736], [1.863, 9.911, 24.588], [1.846, 8.11, 21.156], [8.373, 9.914, 23.008], [3.113, 2.783, 20.836], [0.709, 4.662, 25.022], [9.784, 1.163, 23.49], [7.114, 9.915, 24.59], [4.217, 2.607, 19.175], [9.205, 10.388, 19.22], [1.86, 6.41, 24.592], [9.524, 8.322, 21.232], [5.5, 1.007, 19.468], [4.127, 9.969, 19.228], [9.947, 4.366, 14.662], [8.832, 4.806, 12.364], [5.528, 4.743, 18.209], [8.341, 7.671, 17.248], [7.684, 10.319, 13.876], [1.976, 2.944, 17.034], [6.31, 2.807, 15.204], [10.31, 4.576, 17.351], [3.284, 9.008, 12.926], [4.855, 9.916, 16.407], [1.002, 9.872, 16.463], [5.556, 2.928, 12.698], [0.213, 2.098, 13.894], [6.591, 1.656, 17.842], [8.796, 10.212, 16.326], [4.869, 4.742, 15.41], [5.969, 6.72, 15.108], [8.712, 2.697, 16.255], [2.03, 6.301, 16.7], [3.931, 4.895, 13.045]]}, "run_times": ["melt and quench of 2 cells with the learned potential PET-MAD, 64 runs (165 atoms): 3,746 to 5,618 s each on 4 vCPUs (AMD EPYC).", "r²SCAN relaxation, 124 runs (165 atoms): 135 to 843 s each on 16 vCPUs (AMD EPYC, Intel Xeon).", "HSE06 single point, 4 runs (165 atoms): 507 to 550 s each on 16 vCPUs (AMD EPYC)."]}